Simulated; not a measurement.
{"formula": "Zr2TiSnO8", "space_group": "P2", "property": "elastic stiffness", "method": {"name": "r²SCAN, from the stresses under strains of about 1% with the atoms relaxed, at 0 K", "program": "dft", "known_error": "In our tests of r²SCAN on semiconductors and insulators without moments, the bulk modulus was typically 6% from the measured one (167 crystals), and the shear modulus 4%, mostly too high (57)."}, "notes": ["The constants are the independent ones, in Voigt's notation, with x along a and y in the plane of a and b.", "The first three moduli are a polycrystal's, as Hill's means of Reuss's and Voigt's bounds, and they give the sound speeds and the Debye temperature. The hydrostatic bulk modulus is a single crystal's, in the limit of zero pressure. The minimum conductivity is Cahill's estimate of what vibrations alone would carry in the same solid fully disordered, at high temperature, and isn't the crystal's.", "An elastically stable crystal can still have unstable vibrations.", "The values leave out spin–orbit coupling.", "The remaining notes are on the crystal's structure and ground state.", "In a wide-gap oxide of Ti, V, Nb, Ta, Mo or W, the gap in r²SCAN is typically 0 to 15% below the measured edge of absorption, by our tests."], "values": {"bulk_modulus_GPa": 188, "shear_modulus_GPa": 75.1, "young_modulus_GPa": 199, "poisson_ratio": 0.32, "elastically_stable": true, "elastic_constants_GPa": {"C11": 302, "C12": 167, "C13": 170, "C22": 248, "C23": 96.1, "C33": 319, "C44": 58.3, "C55": 104, "C66": 87.2, "C15": 0.4, "C25": -11.5, "C35": -0.3, "C46": -2.7}, "density_g_per_cm3": 5.6, "hydrostatic_bulk_modulus_GPa": 184, "bulk_modulus_bounds_GPa": [184, 193], "shear_modulus_bounds_GPa": [71.3, 78.9], "universal_anisotropy_index": 0.58, "bulk_over_shear_modulus": 2.51, "young_moduli_along_x_y_z_GPa": [149, 154, 223], "linear_compressibilities_along_x_y_z_per_TPa": [0.63, 2.88, 1.93], "longitudinal_sound_speed_km_per_s": 7.18, "transverse_sound_speed_km_per_s": 3.66, "mean_sound_speed_km_per_s": 4.1, "debye_temperature_K": 537, "minimum_lattice_thermal_conductivity_W_per_m_K": 1.6}, "structure": {"cell": {"a": 4.824, "b": 5.693, "c": 5.15, "beta": 90.73}, "sites": [["Zr", "1a", 0, 0, 0], ["Zr", "1d", 0.5, 0.1359, 0.5], ["Ti", "1b", 0, 0.6456, 0.5], ["Sn", "1c", 0.5, 0.5064, 0], ["O", "2e", 0.2189, 0.9277, 0.6696], ["O", "2e", 0.2297, 0.7189, 0.1882], ["O", "2e", 0.2558, 0.4471, 0.6658], ["O", "2e", 0.2825, 0.2262, 0.1675]], "relaxed_in": "r²SCAN", "starting_structure": "a calculated one from the Materials Project"}, "ground_state": {"method": "r²SCAN", "program": "dft", "energy_above_hull_meV_per_atom": 52, "magnetic_order": "none"}, "run_times": {"this_property": ["r²SCAN relaxation in a fixed cell for the elastic constants, 6 runs (12 atoms, 128 k-points): from 21 s (2 steps) to 96 s (5 steps) on 4 vCPUs, summing to 5.3 min.", "r²SCAN relaxation in a fixed cell for the elastic constants, 3 runs (12 atoms, 128 k-points, 6 steps): 17 to 20 s each on 16 vCPUs (AMD EPYC), summing to 55 s.", "Together these used 36 vCPU-minutes."]}}